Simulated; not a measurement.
{"material": "amorphous Ta₃₉Al₃₇Zr₂₄ oxide", "nominal_atomic_percent": {"Al": 12.29, "O": 66.78, "Ta": 12.96, "Zr": 7.97}, "how_its_cells_were_made": "The learned potential PET-MAD-S 1.6 cooled 6 melts of about 101 atoms (starting temperature 3900 to 4400 K) at 87 to 98 K/ps, with its pressure corrected to DFT's, to 45% of their starting temperature, and then to 300 K in a few ps. VASP, in r²SCAN+rVV10 without spin, then relaxed each glass's atoms and volume at 0 K. Springs kept the hot anions from pairing. So fast a quench leaves more disorder than a real glass has, and the composition may really crystallise or unmix.", "cell": "Number 4 of 6. One cell's values scatter about the glass's.", "atoms_in_the_cell": {"Al": 12, "O": 64, "Ta": 12, "Zr": 8}, "structure": {"method": "A learned potential's quench, last relaxed in r²SCAN+rVV10 by our DFT code.", "cubic_cell_side_angstrom": 10.79, "positions_angstrom": {"Al": [[6.88, 0.54, 9.38], [4.09, 5.43, 2.22], [4.93, 1.24, 3.75], [2.23, 8.82, 8.55], [10.69, 7.23, 2.46], [0.8, 9.78, 4.24], [3.21, 8.89, 6.13], [0.42, 8.04, 10.27], [6.64, 6.34, 6.86], [9.08, 4.84, 5.8], [3.79, 7.66, 10.75], [8.12, 2.14, 4.48]], "O": [[7.44, 10.2, 8.04], [8.6, 1.46, 5.99], [9.9, 0.45, 7.75], [0.86, 9.59, 9.31], [10.47, 6.16, 6.16], [1.16, 1.68, 6.21], [0.08, 5.39, 2.7], [5.14, 4.59, 5.44], [9.1, 1.45, 3.26], [5.26, 7.08, 6.13], [1.3, 0.07, 2.92], [7.54, 10.55, 1.75], [3.83, 1.7, 4.97], [0.47, 8.0, 4.03], [8.92, 4.11, 10.16], [4.79, 7.1, 9.34], [6.14, 4.23, 10.34], [8.68, 4.12, 7.4], [2.97, 2.14, 8.22], [4.91, 3.88, 2.27], [0.37, 2.06, 9.16], [3.52, 7.88, 4.67], [6.4, 2.19, 4.02], [1.99, 10.01, 5.48], [1.95, 1.86, 0.35], [7.54, 9.1, 5.33], [7.23, 7.25, 10.74], [9.95, 9.99, 4.94], [10.35, 0.46, 0.99], [0.64, 8.05, 1.18], [7.47, 7.26, 8.06], [7.29, 5.34, 2.3], [7.0, 2.18, 8.56], [2.81, 5.41, 3.4], [5.13, 6.17, 3.48], [3.81, 3.53, 10.45], [2.31, 7.78, 9.94], [2.25, 5.28, 5.82], [8.44, 0.86, 10.22], [7.92, 6.23, 5.61], [7.16, 2.55, 1.26], [4.71, 9.86, 5.81], [8.13, 3.89, 4.59], [9.52, 8.7, 7.04], [4.04, 6.01, 0.6], [10.19, 2.9, 1.5], [2.95, 5.02, 8.63], [9.0, 7.56, 3.11], [6.08, 5.03, 8.03], [2.22, 7.62, 7.17], [4.59, 1.36, 1.96], [3.21, 9.94, 7.73], [4.11, 8.99, 0.95], [10.47, 3.74, 5.43], [1.57, 2.85, 3.15], [9.47, 6.39, 0.9], [0.25, 6.75, 8.92], [5.35, 10.36, 3.41], [1.02, 4.56, 10.69], [9.44, 8.86, 10.03], [6.47, 9.69, 10.21], [0.81, 4.09, 7.95], [6.39, 8.23, 2.44], [5.5, 1.1, 10.44]], "Ta": [[2.04, 3.15, 9.42], [8.68, 10.32, 6.49], [3.89, 6.02, 5.06], [7.72, 8.5, 9.39], [8.55, 1.23, 1.47], [0.97, 1.57, 1.89], [7.52, 3.88, 8.9], [1.09, 5.96, 7.5], [5.29, 2.68, 0.71], [7.68, 7.04, 1.79], [4.63, 5.27, 9.48], [10.2, 4.64, 0.73]], "Zr": [[1.11, 4.43, 4.16], [6.31, 4.33, 3.83], [5.52, 10.22, 1.32], [2.95, 0.87, 6.47], [10.44, 2.39, 7.1], [9.46, 7.86, 5.2], [10.36, 0.24, 9.71], [5.65, 8.73, 4.55]]}}, "density": {"method": "The volume that VASP's r²SCAN+rVV10 gave after the learned potential's quench.", "known_error": "It was 4% from the measured density (root mean square) in 45 oxide glasses and dense films.", "g_per_cm3": 5.62}, "thermal_conductivity": {"method": "Calculated by the harmonic theory of Allen and Feldman, in r²SCAN+rVV10 without spin, by our plane-wave PAW DFT code. That relaxed the cell's atoms again at its volume, to 0.003 eV/Å, and found its force constants by perturbation theory, at 500 eV and Γ. They were interpolated to 4×4×4 wavevectors, with the long-ranged forces of the Born charges. A mode's diffusivity sums its couplings to the others by the heat flux, and we gave that sum's delta function a Gaussian's standard deviation of 1.3 meV, which is four spacings of the lower half of the modes. The modes have Bose–Einstein statistics, and the structure is frozen at every temperature. Anharmonicity, the long free paths of sound waves, any electrons' heat and a film's interfaces are left out.", "known_error": "It usually reads low, and it failed its check on films. For about 55 bulk oxide glasses at room temperature, it gave a median 0.8 of the measured value, and 0.65 to 1.1 for eight in ten. About a quarter of those were measured as diffusivities, which we multiplied by our own heat capacities. For 19 oxide and nitride films the median was 0.8 too, but that range was 0.5 to 1.6, and it predicted the changes between one laboratory's films no better than assuming none. In–Zn and In–Ga–Zn oxides read 0.45 to 0.75, and no oxide of Hf or Zr could be checked. Other temperatures are nearly unchecked, and the cold values can be much lower still, as Si₃N₄'s was at 100 K.", "at_300_k_w_per_m_k": 0.764, "along_x_y_and_z_at_300_k_w_per_m_k": [0.73, 0.745, 0.819], "by_temperature_w_per_m_k": {"100 K": 0.36, "150 K": 0.509, "200 K": 0.62, "250 K": 0.702, "300 K": 0.764, "400 K": 0.846, "500 K": 0.893, "600 K": 0.923}}, "dielectric_response": {"method": "Perturbation theory in r²SCAN+rVV10 by our DFT code, on a shifted 2×2×2 mesh, with the ions' part from the harmonic modes at Γ. One soft mode can dominate that part in a cell.", "known_error": "These weren't themselves checked against measurements. In 356 oxide cells both constants were a median 2% above those of a method in VASP, whose static constant erred by about 25% against measured oxides. That one was 1.6 to 1.8 times too high for five of nine films with much La or Zr, and only 0.4 to 0.6 of the four highest measured constants, those of Nb₂O₅, SrTa₂O₆, LaLuO₃ and a bismuth borate.", "electronic_dielectric_constant": 3.73, "static_dielectric_constant": 13.5, "mean_born_charges_e": {"Al": 2.99, "O": -2.22, "Ta": 5.55, "Zr": 4.93}}, "run_times": ["r²SCAN+rVV10 relaxation, perturbation theory with a field and Allen–Feldman sums in our DFT code (96 atoms): 454 s on 16 vCPUs (AMD EPYC)."]}